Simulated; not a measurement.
{"formula": "La2AgAlTe5", "space_group": "Cmc2_1", "property": "lattice thermal conductivity", "of": {"temperature_K": 300}, "method": {"name": "the phonons' Boltzmann equation with three-phonon, four-phonon and isotope scattering, and wave-like tunnelling between branches, on forces from r²SCAN+rVV10", "program": "The DFT code, phono3py 4.13 and FourPhonon 1.3, with our own scripts for the force constants", "known_error": "In our tests near 300 K, some in PBEsol, crystals that were too anharmonic for this method or had imaginary modes came out at 0.3 to 4 times the measured value."}, "notes": ["The crystal is taken as perfectly ordered, and any mixing of its elements on one kind of site, as in a solid solution, would usually lower the conductivity, and greatly if their masses differ widely.", "An element's sites are numbered in the order in which the structure lists them.", "Wavevectors q are in the reciprocal axes of the conventional cell.", "The values leave out spin–orbit coupling.", "The remaining notes are on the crystal's structure and ground state.", "r²SCAN+rVV10 puts Cu's and Ag's filled d levels too high, so such a compound's gap is typically 0.6 to 1.1 eV too narrow, and can close."], "caution": "Some of these results are doubtful; see the notes after them.", "values": {"conductivity_W_per_m_K": null}, "structure": {"cell": {"a": 4.345, "b": 19.621, "c": 12.814}, "sites": [["Ag", "4a", 0, 0.2221, 0], ["La", "4a", 0, 0.1191, 0.3404], ["La", "4a", 0, 0.1281, 0.7236], ["Al", "4a", 0, 0.4265, 0.5692], ["Te", "4a", 0, 0.0421, 0.9596], ["Te", "4a", 0, 0.2894, 0.3537], ["Te", "4a", 0, 0.3118, 0.6702], ["Te", "4a", 0, 0.3634, 0.0286], ["Te", "4a", 0, 0.4971, 0.7432]], "relaxed_in": "r²SCAN+rVV10", "starting_structure": "a calculated one from the Alexandria database"}, "ground_state": {"method": "r²SCAN+rVV10", "program": "dft", "energy_above_hull_meV_per_atom": 40, "magnetic_order": "none"}, "notes_on_the_results": {"notes": ["The conductivity isn't settled, since at 300 K the calculated widths of its phonons are on average 8.3% of their frequencies, and we trust this perturbation theory only up to 8%. Without four-phonon scattering, whose calculated rates are unsure once they are so high, the mean width would be 5.3%. The fitted force constants give no imaginary phonon.", "The solution itself came to 0.45 W/(m K), as a mean over directions. That and the figures below may be far off, and count as no values. In our tests, crystals that were too anharmonic mostly came out at 0.4 to 0.9 times their measured conductivities, but CuI at 4 times. The force constants were fitted to the forces in 78 randomly displaced supercells, with Born charges found by perturbation theory with r²SCAN.", "By direction, the solution came to 0.61 W/(m K) along a, 0.33 along b and 0.40 along c.", "The heat capacity is 1.32 MJ/(m³ K). In displacements as large as classical thermal motion's, the cubic forces are 20% of the harmonic ones. The strongest bonds set that figure, which says little of a loosely held atom. Over all the modes, most of which carry little heat, the phonons' widths are on average 8.3% of their frequencies, and would be 5.3% without four-phonon scattering. Four-phonon collisions make 26% of the scattering of those that carry the heat.", "Half of the heat is carried by phonons below 25 cm⁻¹, and nine tenths below 281, in a spectrum that reaches 354 and whose widest gap runs from 152 to 270. Half is carried by free paths of over 4.1 nm, in modes that hold 0.64% of the heat capacity. Half is carried by phonons that are faster than 1.4 km/s, and half by those that live longer than 3.0 ps. These medians follow whichever modes still carry the heat, so more scattering can raise them.", "By frequency, in steps of 50 cm⁻¹ from zero, the shares of the heat are 62, 20, 7, 0, 0, 5 and 6%. By branch, counted from the lowest at each wavevector, the first 6 carry 26, 13, 17, 1, 1 and 1%, and the other 48 together 43%.", "These are the 8 modes with the largest shares of the heat on this mesh of 390 wavevectors, each with its number of equivalent wavevectors, its frequency, speed and lifetime, and their joint share: branch 1 at q = (0, 0, 1/5), ×2, 8 cm⁻¹, 1.6 km/s, 77 ps, 4.7%; branch 3 at q = (0, 1/3, 0), ×2, 18 cm⁻¹, 3.0 km/s, 19 ps, 4.7%; branch 3 at q = (0, 0, 1/5), ×2, 18 cm⁻¹, 3.2 km/s, 18 ps, 4.6%; branch 2 at q = (0, 1/3, 0), ×2, 10 cm⁻¹, 1.8 km/s, 42 ps, 3.7%; branch 1 at q = (0, 1/3, 0), ×2, 9 cm⁻¹, 1.5 km/s, 54 ps, 3.6%; branch 1 at q = (1/13, 0, 0), ×2, 11 cm⁻¹, 1.8 km/s, 32 ps, 3.1%; branch 1 at q = (1/13, 0, 1/5), ×4, 13 cm⁻¹, 1.7 km/s, 22 ps, 2.8%; branch 1 at q = (0, 1/3, 1/5), ×4, 13 cm⁻¹, 1.6 km/s, 23 ps, 2.8%. The modes nearest Γ also stand for the longer waves that the mesh misses, so their shares, and those of the lowest frequencies, depend on the mesh. The four-phonon rates are sampled at random, so the lifetime and share of a mode that is scattered mostly that way can be far off.", "It would be 26% higher without four-phonon scattering, the same with one isotope of each element, and the same by relaxation times. Tunnelling between modes gives 42% of it, or 0.19 W/(m K), which is left out of the shares of the heat above. Our own correction for the longest sound waves, which phono3py's mesh samples poorly, gives 9% of the conductivity. In grains of 100 nm, whose walls scatter every phonon, it is 0.40 W/(m K), or 89% as much. That includes 0.19 W/(m K) of tunnelling, which was calculated again with the walls' scattering added to the modes' widths. Of the heat in those grains, tunnelling aside, half is carried below 44 cm⁻¹ and nine tenths below 286, and the lowest three branches carry 46%. With tunnelling, the conductivity within such a grain is 0.58 W/(m K) along a, 0.27 along b and 0.35 along c. Tunnelling isn't calculated again for the mean values without four-phonon scattering and with one isotope of each element, but is held at 0.19 W/(m K).", "By the fitted force constants, the lowest optical mode at Γ is 30 cm⁻¹, moving the atoms mostly along b, with 40% of its kinetic energy on Te (14% on Te5), 35% on La (22% on La2 and 13% on La1) and 24% on Ag; and the lowest mode of the waves that double the cell, at q = (0, 0, 1/2), is 20 cm⁻¹, moving the atoms mostly along b, with 56% of its kinetic energy on Te (13% on Te5 and 12% on Te4), 29% on La (17% on La2 and 12% on La1) and 13% on Ag. Under 40 cm⁻¹ the fit can be off by tens of cm⁻¹, and can hide a weak instability. A mode can be low because its atoms are heavy, so these shares needn't show which atom is held most loosely.", "At 300 K its phonons are strongly damped. Heat then also shifts their frequencies, which is left out, and can change the value by a third or more.", "A separate calculation of its harmonic spectrum, by frozen waves, found no imaginary mode at its own wavevectors."]}, "run_times": {"this_property": ["Drawing of randomly displaced supercells: 1 s on 4 vCPUs (AMD EPYC).", "r²SCAN+rVV10 single point, 82 runs: from 18 s (54 atoms, 4 k-points) to 3.1 min (90 atoms, 8 k-points) on 16 vCPUs, summing to 74 min.", "r²SCAN DFPT permittivity and Born charges with their ground state (18 atoms, 81 k-points, further k-points of its own for the field's response): 6.7 min on 16 vCPUs (Intel Xeon).", "phono3py and FourPhonon, phonon Boltzmann transport with three-phonon scattering and randomly sampled four-phonon processes, after a fit of force constants to given forces (18 atoms, 390 three-phonon q-points): 5.2 min on 16 vCPUs (AMD EPYC).", "Together these used 23 vCPU-hours."]}}